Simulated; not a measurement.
{"series": "N atoms in place of O in amorphous In–Ga–Zn oxide (In:Ga:Zn = 1:1:2)", "what_changes": "the site, named by the metals about the O that was taken out", "about": "These values are gathered from the members' own records, and the series may have further members that aren't given here. A pair of members is compared in the methods that have both. The methods disagree on it if two put it in opposite orders, each by more than any stated margin, and it's otherwise too close to tell if one is within that margin. Signs are counted likewise. A percentage is null where the mean size is within the margin. Agreement between methods doesn't show that they're right.", "quantities": [{"quantity": "the level (+1/−1) from the conduction edge, in eV", "methods_and_checks": ["Plane-wave PAW DFT in our DFT code, in periodic amorphous cells of about 72 metal atoms that a learned potential quenched and r²SCAN relaxed. r²SCAN found the structures, and the hybrids are single points there. DD-PBE0 has 1/ε∞ of exact exchange, and HISS is a double range-separated hybrid. Each site is an O that was chosen at random, apart from its cell's others. \"HSE06, relaxed\" is no single point, but has each structure converged again in HSE06. At each charge DFT relaxed starting structures about the site. Where a first round of those gave a form of the wanted sort, with an even number of electrons, a learned potential proposed more. The lowest form of that sort was taken, which needn't be the lowest in the cell. Where hops were searched, it then settled, step by step, into any lower minimum that it reaches with its charge kept, either over less than 0.2 eV or, if that minimum is no hop away, by a way no higher than its lowest hop. The film wasn't annealed about it. At −1 it's the ion N³⁻ at the chosen O's site, or within 2.5 Å of it. At 0 that N has one hole, and at +1 it's bonded to a neighbouring O, wherever the two then lie. A lone N with two holes, or one that is bonded to several O, wasn't searched. A single hole counts as trapped if two atoms have at least 0.45 of its spin in r²SCAN, by Hirshfeld's moments. r²SCAN tends to spread a hole, and to distort the film too little about it. It may find none where a hybrid would, and the hybrids' single points may bind one too weakly. That, or a missed form, would make the correlation energy U too low. A formation energy has the Fermi level at the same method's conduction edge, counts N from ½N₂ and O from ½O₂ at rest, and has Kumagai and Oba's correction for a charge's images. A level (q/q′) is the Fermi level at which those charges' lowest forms tie. Unless they say otherwise, levels are counted from the same method's conduction edge in the perfect cell, with its atoms at rest, so a positive one is in the band. The valence edge is that cell's highest filled level, and a level under it means that the holes would rather be in the band. Two charges' forms may lie at different places, and what is calculated from both then includes the energy of that move. A site that has no such form, as one that traps nothing, has no value. At 30 sites of ten such defects in three compositions, r²SCAN's search was repeated with up to twice the starts and other random shakes. Of their 55 forms, 51 kept their energy within 0.05 eV. The other four differed by 0.3 to 0.5 eV (20 to 35% of r²SCAN's mean gap), two each way, so a search can miss a lower form. In cells four times as large, relaxed again in r²SCAN at the lower cutoff and with no new search, 55 formation energies moved by 0.13 eV, and 39 levels by 0.12 (root mean squares; both about 9% of that gap). Those of charged added O, of two holes and of two trapped electrons moved by up to 0.5. At the same structures, 16 r²SCAN levels differed in VASP by 0.04 eV, and 47 formation energies by 0.08 (root mean squares; 3 and 6% of that gap). From each method's conduction edge, 27 two-electron levels of added O, and of N, F or Cl in an O's place, lay on average 0.60 eV higher in r²SCAN than in the RPA with G₀W₀'s edge, and 0.42 higher in HSE06 (20 and 14% of G₀W₀'s gap). DD-PBE0's and HISS's differed from the RPA's by 2 and 4% of it (root mean squares). No energy or level of this defect in an amorphous film was compared with a measurement, so those and their trends with composition are unchecked. In crystals, the enthalpies of making Zn₃N₂, GaN and InN from their metals' oxides and N₂, with O₂ given off, were compared with measured ones, at 298 K and with r²SCAN's harmonic modes. HSE06's were 8% too low (0.39 eV for each N; a root mean square), which misses our bar of 0.2 eV, DD-PBE0's 8%, r²SCAN's 6% and HISS's 3%. HSE06's changes between metals were off by 22% of the measured changes, within our bar of 50%. In crystalline ZnO, the (0/−1) level's depth under the conduction edge was compared with a measured optical threshold. HSE06's was 45% too shallow (0.95 eV), which misses our bar of 0.3 eV, r²SCAN's 72%, DD-PBE0's 30% and HISS's 27%, though a threshold can overstate a level's depth. There HSE06 puts most of the neutral form's hole on N, as is observed. The level's change between oxides is unchecked. HSE06's gap of amorphous InGaZnO₄ is 21% under measured ones, and DD-PBE0's and HISS's are 8 to 9% over."], "members": [{"member": "cell 1, site 132 (Ga2Zn)", "r²SCAN": -0.67, "HSE06": -0.89, "DD-PBE0": -1.31, "HISS": -1.26, "HSE06, relaxed": -0.92}, {"member": "cell 1, site 73 (In2Zn2)", "r²SCAN": -0.54, "HSE06": -0.8, "DD-PBE0": -1.25, "HISS": -1.33, "HSE06, relaxed": -0.84}, {"member": "cell 2, site 115 (InGaZn2)", "r²SCAN": -0.77, "HSE06": -1.01, "DD-PBE0": -1.44, "HISS": -1.49, "HSE06, relaxed": -1.03}, {"member": "cell 2, site 126 (In3Zn)", "r²SCAN": -0.77, "HSE06": -0.98, "DD-PBE0": -1.41, "HISS": -1.39, "HSE06, relaxed": -1.0}, {"member": "cell 3, site 109 (In2Zn2)", "r²SCAN": -0.68, "HSE06": -0.86, "DD-PBE0": -1.29, "HISS": -1.32, "HSE06, relaxed": -0.9}, {"member": "cell 3, site 120 (InZn3)", "note": "Its defect led to a lower form of the cell.", "r²SCAN": -0.93, "HSE06": -1.21, "DD-PBE0": -1.65, "HISS": -1.7, "HSE06, relaxed": -1.23}, {"member": "cell 4, site 107 (InZn2)", "note": "Its charges' forms lie 2.3 Å apart.", "r²SCAN": -0.35, "DD-PBE0": -0.87, "HISS": -0.79, "HSE06, relaxed": -0.49}, {"member": "cell 4, site 136 (InGaZn2)", "r²SCAN": -1.29, "HSE06": -1.5, "DD-PBE0": -1.93, "HISS": -1.92, "HSE06, relaxed": -1.53}, {"member": "cell 5, site 159 (Ga2Zn)", "r²SCAN": -0.92, "HSE06": -1.18, "DD-PBE0": -1.63, "HISS": -1.69, "HSE06, relaxed": -1.19}, {"member": "cell 5, site 81 (InGaZn2)", "r²SCAN": -1.08, "HSE06": -1.33, "DD-PBE0": -1.76, "HISS": -1.75, "HSE06, relaxed": -1.36}, {"member": "cell 6, site 116 (InZn3)", "r²SCAN": -0.44, "HSE06": -0.68, "DD-PBE0": -1.11, "HISS": -1.14, "HSE06, relaxed": -0.7}, {"member": "cell 6, site 156 (Ga2Zn)", "r²SCAN": -0.3, "HSE06": -0.48, "DD-PBE0": -0.9, "HISS": -0.87, "HSE06, relaxed": -0.52}, {"member": "cell 7, site 108 (GaZn3)", "r²SCAN": -1.36, "HSE06": -1.59, "DD-PBE0": -2.01, "HISS": -1.99, "HSE06, relaxed": -1.61}, {"member": "cell 7, site 139 (GaZn3)", "r²SCAN": -1.18, "HSE06": -1.41, "DD-PBE0": -1.86, "HISS": -1.88, "HSE06, relaxed": -1.43}, {"member": "cell 8, site 133 (In2Zn2)", "note": "Its charges' forms lie 2.2 Å apart.", "r²SCAN": -0.93, "HSE06": -1.07, "DD-PBE0": -1.48, "HISS": -1.38, "HSE06, relaxed": -1.09}, {"member": "cell 8, site 79 (Ga2Zn)", "r²SCAN": -1.01, "HSE06": -1.19, "DD-PBE0": -1.61, "HISS": -1.56, "HSE06, relaxed": -1.22}]}, {"quantity": "the level (+1/0) from the conduction edge, in eV", "methods_and_checks": ["Plane-wave PAW DFT in our DFT code, in periodic amorphous cells of about 72 metal atoms that a learned potential quenched and r²SCAN relaxed. r²SCAN found the structures, and the hybrids are single points there. DD-PBE0 has 1/ε∞ of exact exchange, and HISS is a double range-separated hybrid. Each site is an O that was chosen at random, apart from its cell's others. \"HSE06, relaxed\" is no single point, but has each structure converged again in HSE06. At each charge DFT relaxed starting structures about the site. Where a first round of those gave a form of the wanted sort, with an even number of electrons, a learned potential proposed more. The lowest form of that sort was taken, which needn't be the lowest in the cell. Where hops were searched, it then settled, step by step, into any lower minimum that it reaches with its charge kept, either over less than 0.2 eV or, if that minimum is no hop away, by a way no higher than its lowest hop. The film wasn't annealed about it. At −1 it's the ion N³⁻ at the chosen O's site, or within 2.5 Å of it. At 0 that N has one hole, and at +1 it's bonded to a neighbouring O, wherever the two then lie. A lone N with two holes, or one that is bonded to several O, wasn't searched. A single hole counts as trapped if two atoms have at least 0.45 of its spin in r²SCAN, by Hirshfeld's moments. r²SCAN tends to spread a hole, and to distort the film too little about it. It may find none where a hybrid would, and the hybrids' single points may bind one too weakly. That, or a missed form, would make the correlation energy U too low. A formation energy has the Fermi level at the same method's conduction edge, counts N from ½N₂ and O from ½O₂ at rest, and has Kumagai and Oba's correction for a charge's images. A level (q/q′) is the Fermi level at which those charges' lowest forms tie. Unless they say otherwise, levels are counted from the same method's conduction edge in the perfect cell, with its atoms at rest, so a positive one is in the band. The valence edge is that cell's highest filled level, and a level under it means that the holes would rather be in the band. Two charges' forms may lie at different places, and what is calculated from both then includes the energy of that move. A site that has no such form, as one that traps nothing, has no value. At 30 sites of ten such defects in three compositions, r²SCAN's search was repeated with up to twice the starts and other random shakes. Of their 55 forms, 51 kept their energy within 0.05 eV. The other four differed by 0.3 to 0.5 eV (20 to 35% of r²SCAN's mean gap), two each way, so a search can miss a lower form. In cells four times as large, relaxed again in r²SCAN at the lower cutoff and with no new search, 55 formation energies moved by 0.13 eV, and 39 levels by 0.12 (root mean squares; both about 9% of that gap). Those of charged added O, of two holes and of two trapped electrons moved by up to 0.5. At the same structures, 16 r²SCAN levels differed in VASP by 0.04 eV, and 47 formation energies by 0.08 (root mean squares; 3 and 6% of that gap). From each method's conduction edge, 27 two-electron levels of added O, and of N, F or Cl in an O's place, lay on average 0.60 eV higher in r²SCAN than in the RPA with G₀W₀'s edge, and 0.42 higher in HSE06 (20 and 14% of G₀W₀'s gap). DD-PBE0's and HISS's differed from the RPA's by 2 and 4% of it (root mean squares). No energy or level of this defect in an amorphous film was compared with a measurement, so those and their trends with composition are unchecked. In crystals, the enthalpies of making Zn₃N₂, GaN and InN from their metals' oxides and N₂, with O₂ given off, were compared with measured ones, at 298 K and with r²SCAN's harmonic modes. HSE06's were 8% too low (0.39 eV for each N; a root mean square), which misses our bar of 0.2 eV, DD-PBE0's 8%, r²SCAN's 6% and HISS's 3%. HSE06's changes between metals were off by 22% of the measured changes, within our bar of 50%. In crystalline ZnO, the (0/−1) level's depth under the conduction edge was compared with a measured optical threshold. HSE06's was 45% too shallow (0.95 eV), which misses our bar of 0.3 eV, r²SCAN's 72%, DD-PBE0's 30% and HISS's 27%, though a threshold can overstate a level's depth. There HSE06 puts most of the neutral form's hole on N, as is observed. The level's change between oxides is unchecked. HSE06's gap of amorphous InGaZnO₄ is 21% under measured ones, and DD-PBE0's and HISS's are 8 to 9% over."], "members": [{"member": "cell 1, site 132 (Ga2Zn)", "r²SCAN": -0.57, "HSE06": -0.66, "DD-PBE0": -1.12, "HISS": -1.28, "HSE06, relaxed": -0.68}, {"member": "cell 1, site 73 (In2Zn2)", "r²SCAN": -0.48, "HSE06": -0.59, "DD-PBE0": -1.07, "HISS": -1.31, "HSE06, relaxed": -0.63}, {"member": "cell 2, site 115 (InGaZn2)", "r²SCAN": -0.9, "HSE06": -0.94, "DD-PBE0": -1.38, "HISS": -1.52, "HSE06, relaxed": -0.98}, {"member": "cell 2, site 126 (In3Zn)", "r²SCAN": -0.82, "HSE06": -0.82, "DD-PBE0": -1.27, "HISS": -1.32, "HSE06, relaxed": -0.85}, {"member": "cell 3, site 109 (In2Zn2)", "r²SCAN": -0.65, "HSE06": -0.68, "DD-PBE0": -1.14, "HISS": -1.39}, {"member": "cell 3, site 120 (InZn3)", "note": "Its defect led to a lower form of the cell.", "r²SCAN": -1.43, "HSE06": -1.65, "DD-PBE0": -2.14, "HISS": -2.38, "HSE06, relaxed": -1.68}, {"member": "cell 4, site 107 (InZn2)", "r²SCAN": -0.22, "HSE06": -0.18, "DD-PBE0": -0.61, "HISS": -0.65, "HSE06, relaxed": -0.2}, {"member": "cell 4, site 136 (InGaZn2)", "r²SCAN": -1.48, "HSE06": -1.44, "DD-PBE0": -1.86, "HISS": -1.86, "HSE06, relaxed": -1.48}, {"member": "cell 5, site 159 (Ga2Zn)", "r²SCAN": -1.26, "HSE06": -1.44, "DD-PBE0": -1.93, "HISS": -2.16, "HSE06, relaxed": -1.45}, {"member": "cell 5, site 81 (InGaZn2)", "r²SCAN": -1.3, "HSE06": -1.34, "DD-PBE0": -1.77, "HISS": -1.8, "HSE06, relaxed": -1.37}, {"member": "cell 6, site 116 (InZn3)", "r²SCAN": -0.57, "HSE06": -0.75, "DD-PBE0": -1.23, "HISS": -1.47, "HSE06, relaxed": -0.77}, {"member": "cell 6, site 156 (Ga2Zn)", "r²SCAN": -0.4, "HSE06": -0.4, "DD-PBE0": -0.83, "HISS": -0.83, "HSE06, relaxed": -0.44}, {"member": "cell 7, site 108 (GaZn3)", "r²SCAN": -1.57, "HSE06": -1.58, "DD-PBE0": -2.0, "HISS": -2.06, "HSE06, relaxed": -1.61}, {"member": "cell 7, site 139 (GaZn3)", "r²SCAN": -1.5, "HSE06": -1.54, "DD-PBE0": -2.0, "HISS": -2.11, "HSE06, relaxed": -1.57}, {"member": "cell 8, site 133 (In2Zn2)", "note": "Its charges' forms lie 2.4 Å apart.", "r²SCAN": -1.24, "HSE06": -1.12, "DD-PBE0": -1.53, "HISS": -1.46, "HSE06, relaxed": -1.14}, {"member": "cell 8, site 79 (Ga2Zn)", "r²SCAN": -1.51, "HSE06": -1.59, "DD-PBE0": -2.04, "HISS": -2.16, "HSE06, relaxed": -1.62}], "agreement": {"margin": 0.05, "all methods": {"on_each_member's_sign": {"agree": 16, "disagree": 0}, "on_each_pair's_order": {"agree": 94, "disagree": 10, "too_close_to_tell": 16}}, "HSE06 against r²SCAN": {"on_each_member's_sign": {"agree": 16, "disagree": 0}, "on_each_pair's_order": {"agree": 105, "disagree": 4, "too_close_to_tell": 11}, "mean_difference": -0.0513, "mean_absolute_difference_as_percent_of_the_mean_size": 7.7, "mean_absolute_difference_in_changes_between_members_as_percent_of_their_mean_size": 19.0}, "DD-PBE0 against r²SCAN": {"on_each_member's_sign": {"agree": 16, "disagree": 0}, "on_each_pair's_order": {"agree": 103, "disagree": 5, "too_close_to_tell": 12}, "mean_difference": -0.501, "mean_absolute_difference_as_percent_of_the_mean_size": 50.4, "mean_absolute_difference_in_changes_between_members_as_percent_of_their_mean_size": 24.3}, "HISS against r²SCAN": {"on_each_member's_sign": {"agree": 16, "disagree": 0}, "on_each_pair's_order": {"agree": 95, "disagree": 10, "too_close_to_tell": 15}, "mean_difference": -0.616, "mean_absolute_difference_as_percent_of_the_mean_size": 62.0, "mean_absolute_difference_in_changes_between_members_as_percent_of_their_mean_size": 45.7}, "HSE06, relaxed against r²SCAN": {"on_each_member's_sign": {"agree": 15, "disagree": 0}, "on_each_pair's_order": {"agree": 91, "disagree": 3, "too_close_to_tell": 11}, "mean_difference": -0.0813, "mean_absolute_difference_as_percent_of_the_mean_size": 9.6, "mean_absolute_difference_in_changes_between_members_as_percent_of_their_mean_size": 19.3}}}, {"quantity": "the level (0/−1) from the conduction edge, in eV", "methods_and_checks": ["Plane-wave PAW DFT in our DFT code, in periodic amorphous cells of about 72 metal atoms that a learned potential quenched and r²SCAN relaxed. r²SCAN found the structures, and the hybrids are single points there. DD-PBE0 has 1/ε∞ of exact exchange, and HISS is a double range-separated hybrid. Each site is an O that was chosen at random, apart from its cell's others. \"HSE06, relaxed\" is no single point, but has each structure converged again in HSE06. At each charge DFT relaxed starting structures about the site. Where a first round of those gave a form of the wanted sort, with an even number of electrons, a learned potential proposed more. The lowest form of that sort was taken, which needn't be the lowest in the cell. Where hops were searched, it then settled, step by step, into any lower minimum that it reaches with its charge kept, either over less than 0.2 eV or, if that minimum is no hop away, by a way no higher than its lowest hop. The film wasn't annealed about it. At −1 it's the ion N³⁻ at the chosen O's site, or within 2.5 Å of it. At 0 that N has one hole, and at +1 it's bonded to a neighbouring O, wherever the two then lie. A lone N with two holes, or one that is bonded to several O, wasn't searched. A single hole counts as trapped if two atoms have at least 0.45 of its spin in r²SCAN, by Hirshfeld's moments. r²SCAN tends to spread a hole, and to distort the film too little about it. It may find none where a hybrid would, and the hybrids' single points may bind one too weakly. That, or a missed form, would make the correlation energy U too low. A formation energy has the Fermi level at the same method's conduction edge, counts N from ½N₂ and O from ½O₂ at rest, and has Kumagai and Oba's correction for a charge's images. A level (q/q′) is the Fermi level at which those charges' lowest forms tie. Unless they say otherwise, levels are counted from the same method's conduction edge in the perfect cell, with its atoms at rest, so a positive one is in the band. The valence edge is that cell's highest filled level, and a level under it means that the holes would rather be in the band. Two charges' forms may lie at different places, and what is calculated from both then includes the energy of that move. A site that has no such form, as one that traps nothing, has no value. At 30 sites of ten such defects in three compositions, r²SCAN's search was repeated with up to twice the starts and other random shakes. Of their 55 forms, 51 kept their energy within 0.05 eV. The other four differed by 0.3 to 0.5 eV (20 to 35% of r²SCAN's mean gap), two each way, so a search can miss a lower form. In cells four times as large, relaxed again in r²SCAN at the lower cutoff and with no new search, 55 formation energies moved by 0.13 eV, and 39 levels by 0.12 (root mean squares; both about 9% of that gap). Those of charged added O, of two holes and of two trapped electrons moved by up to 0.5. At the same structures, 16 r²SCAN levels differed in VASP by 0.04 eV, and 47 formation energies by 0.08 (root mean squares; 3 and 6% of that gap). From each method's conduction edge, 27 two-electron levels of added O, and of N, F or Cl in an O's place, lay on average 0.60 eV higher in r²SCAN than in the RPA with G₀W₀'s edge, and 0.42 higher in HSE06 (20 and 14% of G₀W₀'s gap). DD-PBE0's and HISS's differed from the RPA's by 2 and 4% of it (root mean squares). No energy or level of this defect in an amorphous film was compared with a measurement, so those and their trends with composition are unchecked. In crystals, the enthalpies of making Zn₃N₂, GaN and InN from their metals' oxides and N₂, with O₂ given off, were compared with measured ones, at 298 K and with r²SCAN's harmonic modes. HSE06's were 8% too low (0.39 eV for each N; a root mean square), which misses our bar of 0.2 eV, DD-PBE0's 8%, r²SCAN's 6% and HISS's 3%. HSE06's changes between metals were off by 22% of the measured changes, within our bar of 50%. In crystalline ZnO, the (0/−1) level's depth under the conduction edge was compared with a measured optical threshold. HSE06's was 45% too shallow (0.95 eV), which misses our bar of 0.3 eV, r²SCAN's 72%, DD-PBE0's 30% and HISS's 27%, though a threshold can overstate a level's depth. There HSE06 puts most of the neutral form's hole on N, as is observed. The level's change between oxides is unchecked. HSE06's gap of amorphous InGaZnO₄ is 21% under measured ones, and DD-PBE0's and HISS's are 8 to 9% over."], "members": [{"member": "cell 1, site 132 (Ga2Zn)", "r²SCAN": -0.78, "HSE06": -1.12, "DD-PBE0": -1.5, "HISS": -1.24, "HSE06, relaxed": -1.16}, {"member": "cell 1, site 73 (In2Zn2)", "r²SCAN": -0.61, "HSE06": -1.01, "DD-PBE0": -1.43, "HISS": -1.35, "HSE06, relaxed": -1.04}, {"member": "cell 2, site 115 (InGaZn2)", "r²SCAN": -0.63, "HSE06": -1.08, "DD-PBE0": -1.5, "HISS": -1.47, "HSE06, relaxed": -1.09}, {"member": "cell 2, site 126 (In3Zn)", "r²SCAN": -0.71, "HSE06": -1.13, "DD-PBE0": -1.55, "HISS": -1.46, "HSE06, relaxed": -1.14}, {"member": "cell 3, site 109 (In2Zn2)", "r²SCAN": -0.72, "HSE06": -1.05, "DD-PBE0": -1.44, "HISS": -1.24}, {"member": "cell 3, site 120 (InZn3)", "note": "Its defect led to a lower form of the cell.", "r²SCAN": -0.43, "HSE06": -0.76, "DD-PBE0": -1.16, "HISS": -1.03, "HSE06, relaxed": -0.79}, {"member": "cell 4, site 107 (InZn2)", "r²SCAN": -0.48, "HSE06": -0.76, "DD-PBE0": -1.14, "HISS": -0.93, "HSE06, relaxed": -0.79}, {"member": "cell 4, site 136 (InGaZn2)", "r²SCAN": -1.09, "HSE06": -1.56, "DD-PBE0": -2.0, "HISS": -1.98, "HSE06, relaxed": -1.57}, {"member": "cell 5, site 159 (Ga2Zn)", "r²SCAN": -0.58, "HSE06": -0.91, "DD-PBE0": -1.32, "HISS": -1.22, "HSE06, relaxed": -0.94}, {"member": "cell 5, site 81 (InGaZn2)", "r²SCAN": -0.86, "HSE06": -1.32, "DD-PBE0": -1.75, "HISS": -1.69, "HSE06, relaxed": -1.34}, {"member": "cell 6, site 116 (InZn3)", "r²SCAN": -0.31, "HSE06": -0.61, "DD-PBE0": -1.0, "HISS": -0.81, "HSE06, relaxed": -0.64}, {"member": "cell 6, site 156 (Ga2Zn)", "r²SCAN": -0.19, "HSE06": -0.56, "DD-PBE0": -0.97, "HISS": -0.9, "HSE06, relaxed": -0.6}, {"member": "cell 7, site 108 (GaZn3)", "r²SCAN": -1.16, "HSE06": -1.6, "DD-PBE0": -2.02, "HISS": -1.91, "HSE06, relaxed": -1.6}, {"member": "cell 7, site 139 (GaZn3)", "r²SCAN": -0.86, "HSE06": -1.28, "DD-PBE0": -1.71, "HISS": -1.64, "HSE06, relaxed": -1.29}, {"member": "cell 8, site 133 (In2Zn2)", "r²SCAN": -0.62, "HSE06": -1.02, "DD-PBE0": -1.42, "HISS": -1.31, "HSE06, relaxed": -1.04}, {"member": "cell 8, site 79 (Ga2Zn)", "r²SCAN": -0.52, "HSE06": -0.79, "DD-PBE0": -1.17, "HISS": -0.96, "HSE06, relaxed": -0.82}], "agreement": {"margin": 0.05, "all methods": {"on_each_member's_sign": {"agree": 16, "disagree": 0}, "on_each_pair's_order": {"agree": 95, "disagree": 10, "too_close_to_tell": 15}}, "HSE06 against r²SCAN": {"on_each_member's_sign": {"agree": 16, "disagree": 0}, "on_each_pair's_order": {"agree": 101, "disagree": 0, "too_close_to_tell": 19}, "mean_difference": -0.376, "mean_absolute_difference_as_percent_of_the_mean_size": 57.0, "mean_absolute_difference_in_changes_between_members_as_percent_of_their_mean_size": 26.0}, "DD-PBE0 against r²SCAN": {"on_each_member's_sign": {"agree": 16, "disagree": 0}, "on_each_pair's_order": {"agree": 101, "disagree": 1, "too_close_to_tell": 18}, "mean_difference": -0.783, "mean_absolute_difference_as_percent_of_the_mean_size": 118.8, "mean_absolute_difference_in_changes_between_members_as_percent_of_their_mean_size": 33.2}, "HISS against r²SCAN": {"on_each_member's_sign": {"agree": 16, "disagree": 0}, "on_each_pair's_order": {"agree": 95, "disagree": 10, "too_close_to_tell": 15}, "mean_difference": -0.662, "mean_absolute_difference_as_percent_of_the_mean_size": 100.4, "mean_absolute_difference_in_changes_between_members_as_percent_of_their_mean_size": 59.1}, "HSE06, relaxed against r²SCAN": {"on_each_member's_sign": {"agree": 15, "disagree": 0}, "on_each_pair's_order": {"agree": 91, "disagree": 0, "too_close_to_tell": 14}, "mean_difference": -0.401, "mean_absolute_difference_as_percent_of_the_mean_size": 61.2, "mean_absolute_difference_in_changes_between_members_as_percent_of_their_mean_size": 22.1}}}, {"quantity": "the level (+1/−1) over the valence edge, in eV", "methods_and_checks": ["Plane-wave PAW DFT in our DFT code, in periodic amorphous cells of about 72 metal atoms that a learned potential quenched and r²SCAN relaxed. r²SCAN found the structures, and the hybrids are single points there. DD-PBE0 has 1/ε∞ of exact exchange, and HISS is a double range-separated hybrid. Each site is an O that was chosen at random, apart from its cell's others. \"HSE06, relaxed\" is no single point, but has each structure converged again in HSE06. At each charge DFT relaxed starting structures about the site. Where a first round of those gave a form of the wanted sort, with an even number of electrons, a learned potential proposed more. The lowest form of that sort was taken, which needn't be the lowest in the cell. Where hops were searched, it then settled, step by step, into any lower minimum that it reaches with its charge kept, either over less than 0.2 eV or, if that minimum is no hop away, by a way no higher than its lowest hop. The film wasn't annealed about it. At −1 it's the ion N³⁻ at the chosen O's site, or within 2.5 Å of it. At 0 that N has one hole, and at +1 it's bonded to a neighbouring O, wherever the two then lie. A lone N with two holes, or one that is bonded to several O, wasn't searched. A single hole counts as trapped if two atoms have at least 0.45 of its spin in r²SCAN, by Hirshfeld's moments. r²SCAN tends to spread a hole, and to distort the film too little about it. It may find none where a hybrid would, and the hybrids' single points may bind one too weakly. That, or a missed form, would make the correlation energy U too low. A formation energy has the Fermi level at the same method's conduction edge, counts N from ½N₂ and O from ½O₂ at rest, and has Kumagai and Oba's correction for a charge's images. A level (q/q′) is the Fermi level at which those charges' lowest forms tie. Unless they say otherwise, levels are counted from the same method's conduction edge in the perfect cell, with its atoms at rest, so a positive one is in the band. The valence edge is that cell's highest filled level, and a level under it means that the holes would rather be in the band. Two charges' forms may lie at different places, and what is calculated from both then includes the energy of that move. A site that has no such form, as one that traps nothing, has no value. At 30 sites of ten such defects in three compositions, r²SCAN's search was repeated with up to twice the starts and other random shakes. Of their 55 forms, 51 kept their energy within 0.05 eV. The other four differed by 0.3 to 0.5 eV (20 to 35% of r²SCAN's mean gap), two each way, so a search can miss a lower form. In cells four times as large, relaxed again in r²SCAN at the lower cutoff and with no new search, 55 formation energies moved by 0.13 eV, and 39 levels by 0.12 (root mean squares; both about 9% of that gap). Those of charged added O, of two holes and of two trapped electrons moved by up to 0.5. At the same structures, 16 r²SCAN levels differed in VASP by 0.04 eV, and 47 formation energies by 0.08 (root mean squares; 3 and 6% of that gap). From each method's conduction edge, 27 two-electron levels of added O, and of N, F or Cl in an O's place, lay on average 0.60 eV higher in r²SCAN than in the RPA with G₀W₀'s edge, and 0.42 higher in HSE06 (20 and 14% of G₀W₀'s gap). DD-PBE0's and HISS's differed from the RPA's by 2 and 4% of it (root mean squares). No energy or level of this defect in an amorphous film was compared with a measurement, so those and their trends with composition are unchecked. In crystals, the enthalpies of making Zn₃N₂, GaN and InN from their metals' oxides and N₂, with O₂ given off, were compared with measured ones, at 298 K and with r²SCAN's harmonic modes. HSE06's were 8% too low (0.39 eV for each N; a root mean square), which misses our bar of 0.2 eV, DD-PBE0's 8%, r²SCAN's 6% and HISS's 3%. HSE06's changes between metals were off by 22% of the measured changes, within our bar of 50%. In crystalline ZnO, the (0/−1) level's depth under the conduction edge was compared with a measured optical threshold. HSE06's was 45% too shallow (0.95 eV), which misses our bar of 0.3 eV, r²SCAN's 72%, DD-PBE0's 30% and HISS's 27%, though a threshold can overstate a level's depth. There HSE06 puts most of the neutral form's hole on N, as is observed. The level's change between oxides is unchecked. HSE06's gap of amorphous InGaZnO₄ is 21% under measured ones, and DD-PBE0's and HISS's are 8 to 9% over."], "members": [{"member": "cell 1, site 132 (Ga2Zn)", "r²SCAN": 0.68, "HSE06": 1.62, "DD-PBE0": 2.19, "HISS": 2.16, "HSE06, relaxed": 1.64}, {"member": "cell 1, site 73 (In2Zn2)", "r²SCAN": 0.81, "HSE06": 1.71, "DD-PBE0": 2.25, "HISS": 2.09, "HSE06, relaxed": 1.73}, {"member": "cell 2, site 115 (InGaZn2)", "r²SCAN": 0.59, "HSE06": 1.46, "DD-PBE0": 2.01, "HISS": 1.88, "HSE06, relaxed": 1.47}, {"member": "cell 2, site 126 (In3Zn)", "r²SCAN": 0.59, "HSE06": 1.49, "DD-PBE0": 2.04, "HISS": 1.98, "HSE06, relaxed": 1.51}, {"member": "cell 3, site 109 (In2Zn2)", "r²SCAN": 0.6, "HSE06": 1.53, "DD-PBE0": 2.09, "HISS": 2.01, "HSE06, relaxed": 1.55}, {"member": "cell 3, site 120 (InZn3)", "note": "Its defect led to a lower form of the cell.", "r²SCAN": 0.35, "HSE06": 1.18, "DD-PBE0": 1.73, "HISS": 1.62, "HSE06, relaxed": 1.21}, {"member": "cell 4, site 107 (InZn2)", "note": "Its charges' forms lie 2.3 Å apart.", "r²SCAN": 0.98, "HSE06": 2.01, "DD-PBE0": 2.59, "HISS": 2.58, "HSE06, relaxed": 2.07}, {"member": "cell 4, site 136 (InGaZn2)", "r²SCAN": 0.04, "HSE06": 0.98, "DD-PBE0": 1.53, "HISS": 1.45, "HSE06, relaxed": 1.03}, {"member": "cell 5, site 159 (Ga2Zn)", "r²SCAN": 0.5, "HSE06": 1.38, "DD-PBE0": 1.92, "HISS": 1.78, "HSE06, relaxed": 1.41}, {"member": "cell 5, site 81 (InGaZn2)", "r²SCAN": 0.35, "HSE06": 1.23, "DD-PBE0": 1.79, "HISS": 1.72, "HSE06, relaxed": 1.24}, {"member": "cell 6, site 116 (InZn3)", "r²SCAN": 0.93, "HSE06": 1.83, "DD-PBE0": 2.39, "HISS": 2.29, "HSE06, relaxed": 1.85}, {"member": "cell 6, site 156 (Ga2Zn)", "r²SCAN": 1.07, "HSE06": 2.03, "DD-PBE0": 2.6, "HISS": 2.56, "HSE06, relaxed": 2.04}, {"member": "cell 7, site 108 (GaZn3)", "r²SCAN": 0.04, "HSE06": 0.98, "DD-PBE0": 1.56, "HISS": 1.48, "HSE06, relaxed": 1.03}, {"member": "cell 7, site 139 (GaZn3)", "r²SCAN": 0.22, "HSE06": 1.16, "DD-PBE0": 1.71, "HISS": 1.59, "HSE06, relaxed": 1.21}, {"member": "cell 8, site 133 (In2Zn2)", "note": "Its charges' forms lie 2.2 Å apart.", "r²SCAN": 0.39, "HSE06": 1.36, "DD-PBE0": 1.93, "HISS": 1.96, "HSE06, relaxed": 1.38}, {"member": "cell 8, site 79 (Ga2Zn)", "r²SCAN": 0.31, "HSE06": 1.24, "DD-PBE0": 1.81, "HISS": 1.78, "HSE06, relaxed": 1.24}], "agreement": {"margin": 0.05, "all methods": {"on_each_member's_sign": {"agree": 14, "disagree": 0, "too_close_to_tell": 2}, "on_each_pair's_order": {"agree": 100, "disagree": 3, "too_close_to_tell": 17}}, "HSE06 against r²SCAN": {"on_each_member's_sign": {"agree": 14, "disagree": 0, "too_close_to_tell": 2}, "on_each_pair's_order": {"agree": 107, "disagree": 0, "too_close_to_tell": 13}, "mean_difference": 0.921, "mean_absolute_difference_as_percent_of_the_mean_size": 174.4, "mean_absolute_difference_in_changes_between_members_as_percent_of_their_mean_size": 14.3}, "DD-PBE0 against r²SCAN": {"on_each_member's_sign": {"agree": 14, "disagree": 0, "too_close_to_tell": 2}, "on_each_pair's_order": {"agree": 107, "disagree": 0, "too_close_to_tell": 13}, "mean_difference": 1.48, "mean_absolute_difference_as_percent_of_the_mean_size": 280.4, "mean_absolute_difference_in_changes_between_members_as_percent_of_their_mean_size": 17.6}, "HISS against r²SCAN": {"on_each_member's_sign": {"agree": 14, "disagree": 0, "too_close_to_tell": 2}, "on_each_pair's_order": {"agree": 102, "disagree": 3, "too_close_to_tell": 15}, "mean_difference": 1.41, "mean_absolute_difference_as_percent_of_the_mean_size": 266.0, "mean_absolute_difference_in_changes_between_members_as_percent_of_their_mean_size": 31.7}, "HSE06, relaxed against r²SCAN": {"on_each_member's_sign": {"agree": 14, "disagree": 0, "too_close_to_tell": 2}, "on_each_pair's_order": {"agree": 105, "disagree": 0, "too_close_to_tell": 15}, "mean_difference": 0.948, "mean_absolute_difference_as_percent_of_the_mean_size": 179.4, "mean_absolute_difference_in_changes_between_members_as_percent_of_their_mean_size": 17.1}}}, {"quantity": "the level (+1/0) over the valence edge, in eV", "methods_and_checks": ["Plane-wave PAW DFT in our DFT code, in periodic amorphous cells of about 72 metal atoms that a learned potential quenched and r²SCAN relaxed. r²SCAN found the structures, and the hybrids are single points there. DD-PBE0 has 1/ε∞ of exact exchange, and HISS is a double range-separated hybrid. Each site is an O that was chosen at random, apart from its cell's others. \"HSE06, relaxed\" is no single point, but has each structure converged again in HSE06. At each charge DFT relaxed starting structures about the site. Where a first round of those gave a form of the wanted sort, with an even number of electrons, a learned potential proposed more. The lowest form of that sort was taken, which needn't be the lowest in the cell. Where hops were searched, it then settled, step by step, into any lower minimum that it reaches with its charge kept, either over less than 0.2 eV or, if that minimum is no hop away, by a way no higher than its lowest hop. The film wasn't annealed about it. At −1 it's the ion N³⁻ at the chosen O's site, or within 2.5 Å of it. At 0 that N has one hole, and at +1 it's bonded to a neighbouring O, wherever the two then lie. A lone N with two holes, or one that is bonded to several O, wasn't searched. A single hole counts as trapped if two atoms have at least 0.45 of its spin in r²SCAN, by Hirshfeld's moments. r²SCAN tends to spread a hole, and to distort the film too little about it. It may find none where a hybrid would, and the hybrids' single points may bind one too weakly. That, or a missed form, would make the correlation energy U too low. A formation energy has the Fermi level at the same method's conduction edge, counts N from ½N₂ and O from ½O₂ at rest, and has Kumagai and Oba's correction for a charge's images. A level (q/q′) is the Fermi level at which those charges' lowest forms tie. Unless they say otherwise, levels are counted from the same method's conduction edge in the perfect cell, with its atoms at rest, so a positive one is in the band. The valence edge is that cell's highest filled level, and a level under it means that the holes would rather be in the band. Two charges' forms may lie at different places, and what is calculated from both then includes the energy of that move. A site that has no such form, as one that traps nothing, has no value. At 30 sites of ten such defects in three compositions, r²SCAN's search was repeated with up to twice the starts and other random shakes. Of their 55 forms, 51 kept their energy within 0.05 eV. The other four differed by 0.3 to 0.5 eV (20 to 35% of r²SCAN's mean gap), two each way, so a search can miss a lower form. In cells four times as large, relaxed again in r²SCAN at the lower cutoff and with no new search, 55 formation energies moved by 0.13 eV, and 39 levels by 0.12 (root mean squares; both about 9% of that gap). Those of charged added O, of two holes and of two trapped electrons moved by up to 0.5. At the same structures, 16 r²SCAN levels differed in VASP by 0.04 eV, and 47 formation energies by 0.08 (root mean squares; 3 and 6% of that gap). From each method's conduction edge, 27 two-electron levels of added O, and of N, F or Cl in an O's place, lay on average 0.60 eV higher in r²SCAN than in the RPA with G₀W₀'s edge, and 0.42 higher in HSE06 (20 and 14% of G₀W₀'s gap). DD-PBE0's and HISS's differed from the RPA's by 2 and 4% of it (root mean squares). No energy or level of this defect in an amorphous film was compared with a measurement, so those and their trends with composition are unchecked. In crystals, the enthalpies of making Zn₃N₂, GaN and InN from their metals' oxides and N₂, with O₂ given off, were compared with measured ones, at 298 K and with r²SCAN's harmonic modes. HSE06's were 8% too low (0.39 eV for each N; a root mean square), which misses our bar of 0.2 eV, DD-PBE0's 8%, r²SCAN's 6% and HISS's 3%. HSE06's changes between metals were off by 22% of the measured changes, within our bar of 50%. In crystalline ZnO, the (0/−1) level's depth under the conduction edge was compared with a measured optical threshold. HSE06's was 45% too shallow (0.95 eV), which misses our bar of 0.3 eV, r²SCAN's 72%, DD-PBE0's 30% and HISS's 27%, though a threshold can overstate a level's depth. There HSE06 puts most of the neutral form's hole on N, as is observed. The level's change between oxides is unchecked. HSE06's gap of amorphous InGaZnO₄ is 21% under measured ones, and DD-PBE0's and HISS's are 8 to 9% over."], "members": [{"member": "cell 1, site 132 (Ga2Zn)", "r²SCAN": 0.78, "HSE06": 1.85, "DD-PBE0": 2.39, "HISS": 2.14, "HSE06, relaxed": 1.88}, {"member": "cell 1, site 73 (In2Zn2)", "r²SCAN": 0.87, "HSE06": 1.92, "DD-PBE0": 2.43, "HISS": 2.11, "HSE06, relaxed": 1.93}, {"member": "cell 2, site 115 (InGaZn2)", "r²SCAN": 0.45, "HSE06": 1.53, "DD-PBE0": 2.07, "HISS": 1.86, "HSE06, relaxed": 1.53}, {"member": "cell 2, site 126 (In3Zn)", "r²SCAN": 0.53, "HSE06": 1.64, "DD-PBE0": 2.18, "HISS": 2.05, "HSE06, relaxed": 1.66}, {"member": "cell 3, site 109 (In2Zn2)", "r²SCAN": 0.64, "HSE06": 1.71, "DD-PBE0": 2.24, "HISS": 1.94}, {"member": "cell 3, site 120 (InZn3)", "note": "Its defect led to a lower form of the cell.", "r²SCAN": -0.15, "HSE06": 0.74, "DD-PBE0": 1.24, "HISS": 0.95, "HSE06, relaxed": 0.77}, {"member": "cell 4, site 107 (InZn2)", "r²SCAN": 1.11, "HSE06": 2.3, "DD-PBE0": 2.85, "HISS": 2.72, "HSE06, relaxed": 2.36}, {"member": "cell 4, site 136 (InGaZn2)", "r²SCAN": -0.16, "HSE06": 1.04, "DD-PBE0": 1.6, "HISS": 1.5, "HSE06, relaxed": 1.07}, {"member": "cell 5, site 159 (Ga2Zn)", "r²SCAN": 0.17, "HSE06": 1.12, "DD-PBE0": 1.61, "HISS": 1.31, "HSE06, relaxed": 1.15}, {"member": "cell 5, site 81 (InGaZn2)", "r²SCAN": 0.13, "HSE06": 1.22, "DD-PBE0": 1.78, "HISS": 1.67, "HSE06, relaxed": 1.23}, {"member": "cell 6, site 116 (InZn3)", "r²SCAN": 0.8, "HSE06": 1.76, "DD-PBE0": 2.27, "HISS": 1.96, "HSE06, relaxed": 1.78}, {"member": "cell 6, site 156 (Ga2Zn)", "r²SCAN": 0.97, "HSE06": 2.11, "DD-PBE0": 2.67, "HISS": 2.6, "HSE06, relaxed": 2.12}, {"member": "cell 7, site 108 (GaZn3)", "r²SCAN": -0.17, "HSE06": 1.0, "DD-PBE0": 1.57, "HISS": 1.4, "HSE06, relaxed": 1.02}, {"member": "cell 7, site 139 (GaZn3)", "r²SCAN": -0.1, "HSE06": 1.03, "DD-PBE0": 1.57, "HISS": 1.36, "HSE06, relaxed": 1.07}, {"member": "cell 8, site 133 (In2Zn2)", "note": "Its charges' forms lie 2.4 Å apart.", "r²SCAN": 0.08, "HSE06": 1.31, "DD-PBE0": 1.88, "HISS": 1.88, "HSE06, relaxed": 1.33}, {"member": "cell 8, site 79 (Ga2Zn)", "r²SCAN": -0.19, "HSE06": 0.84, "DD-PBE0": 1.37, "HISS": 1.18, "HSE06, relaxed": 0.84}], "agreement": {"margin": 0.05, "all methods": {"on_each_member's_sign": {"agree": 11, "disagree": 5}, "on_each_pair's_order": {"agree": 99, "disagree": 6, "too_close_to_tell": 15}}, "HSE06 against r²SCAN": {"on_each_member's_sign": {"agree": 11, "disagree": 5}, "on_each_pair's_order": {"agree": 106, "disagree": 1, "too_close_to_tell": 13}, "mean_difference": 1.08, "mean_absolute_difference_as_percent_of_the_mean_size": 237.8, "mean_absolute_difference_in_changes_between_members_as_percent_of_their_mean_size": 20.4}, "DD-PBE0 against r²SCAN": {"on_each_member's_sign": {"agree": 11, "disagree": 5}, "on_each_pair's_order": {"agree": 102, "disagree": 1, "too_close_to_tell": 17}, "mean_difference": 1.62, "mean_absolute_difference_as_percent_of_the_mean_size": 355.6, "mean_absolute_difference_in_changes_between_members_as_percent_of_their_mean_size": 25.3}, "HISS against r²SCAN": {"on_each_member's_sign": {"agree": 11, "disagree": 5}, "on_each_pair's_order": {"agree": 99, "disagree": 6, "too_close_to_tell": 15}, "mean_difference": 1.43, "mean_absolute_difference_as_percent_of_the_mean_size": 313.3, "mean_absolute_difference_in_changes_between_members_as_percent_of_their_mean_size": 44.9}, "HSE06, relaxed against r²SCAN": {"on_each_member's_sign": {"agree": 10, "disagree": 5}, "on_each_pair's_order": {"agree": 91, "disagree": 1, "too_close_to_tell": 13}, "mean_difference": 1.11, "mean_absolute_difference_as_percent_of_the_mean_size": 249.5, "mean_absolute_difference_in_changes_between_members_as_percent_of_their_mean_size": 22.0}}}, {"quantity": "the level (0/−1) over the valence edge, in eV", "methods_and_checks": ["Plane-wave PAW DFT in our DFT code, in periodic amorphous cells of about 72 metal atoms that a learned potential quenched and r²SCAN relaxed. r²SCAN found the structures, and the hybrids are single points there. DD-PBE0 has 1/ε∞ of exact exchange, and HISS is a double range-separated hybrid. Each site is an O that was chosen at random, apart from its cell's others. \"HSE06, relaxed\" is no single point, but has each structure converged again in HSE06. At each charge DFT relaxed starting structures about the site. Where a first round of those gave a form of the wanted sort, with an even number of electrons, a learned potential proposed more. The lowest form of that sort was taken, which needn't be the lowest in the cell. Where hops were searched, it then settled, step by step, into any lower minimum that it reaches with its charge kept, either over less than 0.2 eV or, if that minimum is no hop away, by a way no higher than its lowest hop. The film wasn't annealed about it. At −1 it's the ion N³⁻ at the chosen O's site, or within 2.5 Å of it. At 0 that N has one hole, and at +1 it's bonded to a neighbouring O, wherever the two then lie. A lone N with two holes, or one that is bonded to several O, wasn't searched. A single hole counts as trapped if two atoms have at least 0.45 of its spin in r²SCAN, by Hirshfeld's moments. r²SCAN tends to spread a hole, and to distort the film too little about it. It may find none where a hybrid would, and the hybrids' single points may bind one too weakly. That, or a missed form, would make the correlation energy U too low. A formation energy has the Fermi level at the same method's conduction edge, counts N from ½N₂ and O from ½O₂ at rest, and has Kumagai and Oba's correction for a charge's images. A level (q/q′) is the Fermi level at which those charges' lowest forms tie. Unless they say otherwise, levels are counted from the same method's conduction edge in the perfect cell, with its atoms at rest, so a positive one is in the band. The valence edge is that cell's highest filled level, and a level under it means that the holes would rather be in the band. Two charges' forms may lie at different places, and what is calculated from both then includes the energy of that move. A site that has no such form, as one that traps nothing, has no value. At 30 sites of ten such defects in three compositions, r²SCAN's search was repeated with up to twice the starts and other random shakes. Of their 55 forms, 51 kept their energy within 0.05 eV. The other four differed by 0.3 to 0.5 eV (20 to 35% of r²SCAN's mean gap), two each way, so a search can miss a lower form. In cells four times as large, relaxed again in r²SCAN at the lower cutoff and with no new search, 55 formation energies moved by 0.13 eV, and 39 levels by 0.12 (root mean squares; both about 9% of that gap). Those of charged added O, of two holes and of two trapped electrons moved by up to 0.5. At the same structures, 16 r²SCAN levels differed in VASP by 0.04 eV, and 47 formation energies by 0.08 (root mean squares; 3 and 6% of that gap). From each method's conduction edge, 27 two-electron levels of added O, and of N, F or Cl in an O's place, lay on average 0.60 eV higher in r²SCAN than in the RPA with G₀W₀'s edge, and 0.42 higher in HSE06 (20 and 14% of G₀W₀'s gap). DD-PBE0's and HISS's differed from the RPA's by 2 and 4% of it (root mean squares). No energy or level of this defect in an amorphous film was compared with a measurement, so those and their trends with composition are unchecked. In crystals, the enthalpies of making Zn₃N₂, GaN and InN from their metals' oxides and N₂, with O₂ given off, were compared with measured ones, at 298 K and with r²SCAN's harmonic modes. HSE06's were 8% too low (0.39 eV for each N; a root mean square), which misses our bar of 0.2 eV, DD-PBE0's 8%, r²SCAN's 6% and HISS's 3%. HSE06's changes between metals were off by 22% of the measured changes, within our bar of 50%. In crystalline ZnO, the (0/−1) level's depth under the conduction edge was compared with a measured optical threshold. HSE06's was 45% too shallow (0.95 eV), which misses our bar of 0.3 eV, r²SCAN's 72%, DD-PBE0's 30% and HISS's 27%, though a threshold can overstate a level's depth. There HSE06 puts most of the neutral form's hole on N, as is observed. The level's change between oxides is unchecked. HSE06's gap of amorphous InGaZnO₄ is 21% under measured ones, and DD-PBE0's and HISS's are 8 to 9% over."], "members": [{"member": "cell 1, site 132 (Ga2Zn)", "r²SCAN": 0.57, "HSE06": 1.38, "DD-PBE0": 2.0, "HISS": 2.18, "HSE06, relaxed": 1.41}, {"member": "cell 1, site 73 (In2Zn2)", "r²SCAN": 0.75, "HSE06": 1.5, "DD-PBE0": 2.07, "HISS": 2.07, "HSE06, relaxed": 1.52}, {"member": "cell 2, site 115 (InGaZn2)", "r²SCAN": 0.72, "HSE06": 1.39, "DD-PBE0": 1.95, "HISS": 1.9, "HSE06, relaxed": 1.42}, {"member": "cell 2, site 126 (In3Zn)", "r²SCAN": 0.65, "HSE06": 1.33, "DD-PBE0": 1.9, "HISS": 1.91, "HSE06, relaxed": 1.36}, {"member": "cell 3, site 109 (In2Zn2)", "r²SCAN": 0.57, "HSE06": 1.35, "DD-PBE0": 1.95, "HISS": 2.08}, {"member": "cell 3, site 120 (InZn3)", "note": "Its defect led to a lower form of the cell.", "r²SCAN": 0.85, "HSE06": 1.63, "DD-PBE0": 2.22, "HISS": 2.3, "HSE06, relaxed": 1.66}, {"member": "cell 4, site 107 (InZn2)", "r²SCAN": 0.85, "HSE06": 1.72, "DD-PBE0": 2.33, "HISS": 2.44, "HSE06, relaxed": 1.77}, {"member": "cell 4, site 136 (InGaZn2)", "r²SCAN": 0.24, "HSE06": 0.91, "DD-PBE0": 1.47, "HISS": 1.39, "HSE06, relaxed": 0.99}, {"member": "cell 5, site 159 (Ga2Zn)", "r²SCAN": 0.84, "HSE06": 1.65, "DD-PBE0": 2.23, "HISS": 2.25, "HSE06, relaxed": 1.66}, {"member": "cell 5, site 81 (InGaZn2)", "r²SCAN": 0.57, "HSE06": 1.24, "DD-PBE0": 1.8, "HISS": 1.78, "HSE06, relaxed": 1.26}, {"member": "cell 6, site 116 (InZn3)", "r²SCAN": 1.06, "HSE06": 1.9, "DD-PBE0": 2.5, "HISS": 2.62, "HSE06, relaxed": 1.92}, {"member": "cell 6, site 156 (Ga2Zn)", "r²SCAN": 1.18, "HSE06": 1.95, "DD-PBE0": 2.52, "HISS": 2.52, "HSE06, relaxed": 1.95}, {"member": "cell 7, site 108 (GaZn3)", "r²SCAN": 0.24, "HSE06": 0.97, "DD-PBE0": 1.55, "HISS": 1.56, "HSE06, relaxed": 1.03}, {"member": "cell 7, site 139 (GaZn3)", "r²SCAN": 0.54, "HSE06": 1.29, "DD-PBE0": 1.86, "HISS": 1.83, "HSE06, relaxed": 1.35}, {"member": "cell 8, site 133 (In2Zn2)", "r²SCAN": 0.7, "HSE06": 1.41, "DD-PBE0": 1.99, "HISS": 2.03, "HSE06, relaxed": 1.42}, {"member": "cell 8, site 79 (Ga2Zn)", "r²SCAN": 0.81, "HSE06": 1.64, "DD-PBE0": 2.24, "HISS": 2.38, "HSE06, relaxed": 1.64}], "agreement": {"margin": 0.05, "all methods": {"on_each_member's_sign": {"agree": 16, "disagree": 0}, "on_each_pair's_order": {"agree": 92, "disagree": 7, "too_close_to_tell": 21}}, "HSE06 against r²SCAN": {"on_each_member's_sign": {"agree": 16, "disagree": 0}, "on_each_pair's_order": {"agree": 96, "disagree": 0, "too_close_to_tell": 24}, "mean_difference": 0.757, "mean_absolute_difference_as_percent_of_the_mean_size": 108.8, "mean_absolute_difference_in_changes_between_members_as_percent_of_their_mean_size": 27.0}, "DD-PBE0 against r²SCAN": {"on_each_member's_sign": {"agree": 16, "disagree": 0}, "on_each_pair's_order": {"agree": 94, "disagree": 1, "too_close_to_tell": 25}, "mean_difference": 1.34, "mean_absolute_difference_as_percent_of_the_mean_size": 192.5, "mean_absolute_difference_in_changes_between_members_as_percent_of_their_mean_size": 33.8}, "HISS against r²SCAN": {"on_each_member's_sign": {"agree": 16, "disagree": 0}, "on_each_pair's_order": {"agree": 93, "disagree": 7, "too_close_to_tell": 20}, "mean_difference": 1.38, "mean_absolute_difference_as_percent_of_the_mean_size": 198.4, "mean_absolute_difference_in_changes_between_members_as_percent_of_their_mean_size": 62.6}, "HSE06, relaxed against r²SCAN": {"on_each_member's_sign": {"agree": 15, "disagree": 0}, "on_each_pair's_order": {"agree": 86, "disagree": 0, "too_close_to_tell": 19}, "mean_difference": 0.786, "mean_absolute_difference_as_percent_of_the_mean_size": 111.5, "mean_absolute_difference_in_changes_between_members_as_percent_of_their_mean_size": 26.0}}}, {"quantity": "the correlation energy U, which is the second electron's level less the first's, in eV", "methods_and_checks": ["Plane-wave PAW DFT in our DFT code, in periodic amorphous cells of about 72 metal atoms that a learned potential quenched and r²SCAN relaxed. r²SCAN found the structures, and the hybrids are single points there. DD-PBE0 has 1/ε∞ of exact exchange, and HISS is a double range-separated hybrid. Each site is an O that was chosen at random, apart from its cell's others. \"HSE06, relaxed\" is no single point, but has each structure converged again in HSE06. At each charge DFT relaxed starting structures about the site. Where a first round of those gave a form of the wanted sort, with an even number of electrons, a learned potential proposed more. The lowest form of that sort was taken, which needn't be the lowest in the cell. Where hops were searched, it then settled, step by step, into any lower minimum that it reaches with its charge kept, either over less than 0.2 eV or, if that minimum is no hop away, by a way no higher than its lowest hop. The film wasn't annealed about it. At −1 it's the ion N³⁻ at the chosen O's site, or within 2.5 Å of it. At 0 that N has one hole, and at +1 it's bonded to a neighbouring O, wherever the two then lie. A lone N with two holes, or one that is bonded to several O, wasn't searched. A single hole counts as trapped if two atoms have at least 0.45 of its spin in r²SCAN, by Hirshfeld's moments. r²SCAN tends to spread a hole, and to distort the film too little about it. It may find none where a hybrid would, and the hybrids' single points may bind one too weakly. That, or a missed form, would make the correlation energy U too low. A formation energy has the Fermi level at the same method's conduction edge, counts N from ½N₂ and O from ½O₂ at rest, and has Kumagai and Oba's correction for a charge's images. A level (q/q′) is the Fermi level at which those charges' lowest forms tie. Unless they say otherwise, levels are counted from the same method's conduction edge in the perfect cell, with its atoms at rest, so a positive one is in the band. The valence edge is that cell's highest filled level, and a level under it means that the holes would rather be in the band. Two charges' forms may lie at different places, and what is calculated from both then includes the energy of that move. A site that has no such form, as one that traps nothing, has no value. At 30 sites of ten such defects in three compositions, r²SCAN's search was repeated with up to twice the starts and other random shakes. Of their 55 forms, 51 kept their energy within 0.05 eV. The other four differed by 0.3 to 0.5 eV (20 to 35% of r²SCAN's mean gap), two each way, so a search can miss a lower form. In cells four times as large, relaxed again in r²SCAN at the lower cutoff and with no new search, 55 formation energies moved by 0.13 eV, and 39 levels by 0.12 (root mean squares; both about 9% of that gap). Those of charged added O, of two holes and of two trapped electrons moved by up to 0.5. At the same structures, 16 r²SCAN levels differed in VASP by 0.04 eV, and 47 formation energies by 0.08 (root mean squares; 3 and 6% of that gap). From each method's conduction edge, 27 two-electron levels of added O, and of N, F or Cl in an O's place, lay on average 0.60 eV higher in r²SCAN than in the RPA with G₀W₀'s edge, and 0.42 higher in HSE06 (20 and 14% of G₀W₀'s gap). DD-PBE0's and HISS's differed from the RPA's by 2 and 4% of it (root mean squares). No energy or level of this defect in an amorphous film was compared with a measurement, so those and their trends with composition are unchecked. In crystals, the enthalpies of making Zn₃N₂, GaN and InN from their metals' oxides and N₂, with O₂ given off, were compared with measured ones, at 298 K and with r²SCAN's harmonic modes. HSE06's were 8% too low (0.39 eV for each N; a root mean square), which misses our bar of 0.2 eV, DD-PBE0's 8%, r²SCAN's 6% and HISS's 3%. HSE06's changes between metals were off by 22% of the measured changes, within our bar of 50%. In crystalline ZnO, the (0/−1) level's depth under the conduction edge was compared with a measured optical threshold. HSE06's was 45% too shallow (0.95 eV), which misses our bar of 0.3 eV, r²SCAN's 72%, DD-PBE0's 30% and HISS's 27%, though a threshold can overstate a level's depth. There HSE06 puts most of the neutral form's hole on N, as is observed. The level's change between oxides is unchecked. HSE06's gap of amorphous InGaZnO₄ is 21% under measured ones, and DD-PBE0's and HISS's are 8 to 9% over."], "members": [{"member": "cell 1, site 132 (Ga2Zn)", "r²SCAN": -0.21, "DD-PBE0": -0.39, "HISS": 0.04}, {"member": "cell 1, site 73 (In2Zn2)", "r²SCAN": -0.12, "HSE06": -0.42, "DD-PBE0": -0.36, "HISS": -0.03, "HSE06, relaxed": -0.41}, {"member": "cell 2, site 115 (InGaZn2)", "r²SCAN": 0.27, "HSE06": -0.14, "DD-PBE0": -0.12, "HISS": 0.05, "HSE06, relaxed": -0.11}, {"member": "cell 2, site 126 (In3Zn)", "r²SCAN": 0.12, "HSE06": -0.31, "DD-PBE0": -0.29, "HISS": -0.14, "HSE06, relaxed": -0.3}, {"member": "cell 3, site 109 (In2Zn2)", "r²SCAN": -0.07, "HSE06": -0.36, "DD-PBE0": -0.29, "HISS": 0.15}, {"member": "cell 3, site 120 (InZn3)", "note": "Its defect led to a lower form of the cell.", "r²SCAN": 1.0, "HSE06": 0.89, "DD-PBE0": 0.98, "HISS": 1.35, "HSE06, relaxed": 0.89}, {"member": "cell 4, site 107 (InZn2)", "note": "Its charges' forms lie up to 2.3 Å apart.", "r²SCAN": -0.26, "HSE06": -0.58, "DD-PBE0": -0.53, "HISS": -0.28, "HSE06, relaxed": -0.59}, {"member": "cell 4, site 136 (InGaZn2)", "r²SCAN": 0.39, "HSE06": -0.12, "DD-PBE0": -0.13, "HISS": -0.12, "HSE06, relaxed": -0.09}, {"member": "cell 5, site 159 (Ga2Zn)", "r²SCAN": 0.68, "HSE06": 0.53, "DD-PBE0": 0.61, "HISS": 0.94, "HSE06, relaxed": 0.51}, {"member": "cell 5, site 81 (InGaZn2)", "r²SCAN": 0.44, "HSE06": 0.02, "DD-PBE0": 0.02, "HISS": 0.11, "HSE06, relaxed": 0.03}, {"member": "cell 6, site 116 (InZn3)", "r²SCAN": 0.26, "HSE06": 0.14, "DD-PBE0": 0.23, "HISS": 0.66, "HSE06, relaxed": 0.13}, {"member": "cell 6, site 156 (Ga2Zn)", "r²SCAN": 0.21, "HSE06": -0.16, "DD-PBE0": -0.14, "HISS": -0.07, "HSE06, relaxed": -0.16}, {"member": "cell 7, site 108 (GaZn3)", "r²SCAN": 0.41, "HSE06": -0.03, "DD-PBE0": -0.02, "HISS": 0.16, "HSE06, relaxed": 0.01}, {"member": "cell 7, site 139 (GaZn3)", "r²SCAN": 0.64, "HSE06": 0.26, "DD-PBE0": 0.3, "HSE06, relaxed": 0.28}, {"member": "cell 8, site 133 (In2Zn2)", "note": "Its charges' forms lie up to 2.4 Å apart.", "r²SCAN": 0.63, "HSE06": 0.1, "DD-PBE0": 0.11, "HISS": 0.15, "HSE06, relaxed": 0.1}, {"member": "cell 8, site 79 (Ga2Zn)", "r²SCAN": 0.99, "HSE06": 0.8, "DD-PBE0": 0.87, "HISS": 1.2, "HSE06, relaxed": 0.8}]}, {"quantity": "the formation energy at charge +1, in eV"}, {"quantity": "the formation energy at charge 0, in eV"}, {"quantity": "the formation energy at charge −1, in eV"}, {"quantity": "the energy of filling the same site's vacancy from ½N₂, from charge 0 to −1, with electrons at the conduction edge, in eV"}, {"quantity": "the energy of filling the same site's vacancy from ½N₂, from charge +2 to −1, with electrons at the conduction edge, in eV"}]}